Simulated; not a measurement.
{"formula": "Mo3Te4", "space_group": "R-3", "property": "electric field gradients and quadrupole couplings", "method": {"name": "r²SCAN", "program": "dft", "known_error": "In our tests on 74 crystals, 83 quadrupole couplings of various elements lay typically 10% from the measured ones, and within 25% four times in five, though small ones can be far off."}, "notes": ["The gradients are for atoms at rest. Vzz is the tensor's principal value of largest size. A coupling is the size of eQVzz/h, for the isotope's tabulated quadrupole moment Q (Stone, IAEA, INDC(NDS)-0833, 2021). A site's number counts its element's sites in the structure's order.", "Spin–orbit coupling is left out, which can move the gradients at and beside Te. In our tests it moved some heavy elements' by next to nothing, and Bi's in Bi₂Se₃ by over half."], "caution": "Some of these results are doubtful; see the notes after them.", "structure": {"cell": {"a": 10.364, "c": 11.928}, "sites": [["Mo", "18f", 0.0132, 0.155, 0.4049], ["Te", "6c", 0, 0, 0.215], ["Te", "18f", 0.0091, 0.3709, 0.2534]], "relaxed_in": "r²SCAN", "starting_structure": "a measured one from the Crystallography Open Database"}, "values": {"sites": {"Mo": {"Vzz_1e21_V_per_m2": 2.7, "asymmetry": 0.26, "Vzz_axis": "at 50° to its shortest bond (to Mo)", "isotope": "95Mo", "quadrupole_coupling_size_MHz": 1.44, "highest_NQR_line_MHz": 0.425}, "Te1": {"Vzz_1e21_V_per_m2": -9.53, "asymmetry": 0.0}, "Te2": {"Vzz_1e21_V_per_m2": 12.0, "asymmetry": 0.79}}}, "ground_state": {"method": "r²SCAN", "program": "dft", "energy_above_hull_meV_per_atom": 0, "magnetic_order": "none"}, "notes_on_the_results": {"notes": ["By Löwdin's projections, Mo's d orbitals hold 5.34 electrons, and dxy + dx²−y² − (dxz + dyz)/2 − dz² is +0.03, with z along the axis of Vzz. These counts move charge from anions to cations, so they compare only between sites with like neighbours, and to about 0.03 electron. A positive imbalance makes Vzz more positive, but uneven p orbitals, which aren't counted, often outweigh it.", "At Te1 and Te2, a coarser mesh of k-points may change the gradient by up to a quarter, or by 0.04 × 10²¹ V/m² where it is small.", "The remaining notes are on the crystal's structure and ground state.", "Its volume ends 6% larger than in the measured structure from which it began, which is beyond the usual error."]}, "run_times": {"this_property": ["r²SCAN single point with electric field gradients, 2 runs (14 atoms): 12 s (250 k-points) and 18 s (540 k-points) on 16 vCPUs.", "r²SCAN single point (14 atoms, 250 k-points): 16 s on 16 vCPUs (Intel Xeon).", "Together these used 12 vCPU-minutes."]}}